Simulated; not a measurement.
{"formula": "HfZrS6", "space_group": "Pm", "property": "a calculation that gave no result", "of": {"calculation": "a search for hops corrected by DFT", "settings": {"ion": "S", "by": "vacancy", "charge": 0, "directions": 1}}, "method": {"name": "a search for hops corrected by DFT, for the crystal as relaxed in r²SCAN+rVV10", "program": "UPET 0.3.1, and the DFT code"}, "notes": ["The remaining notes are on the crystal's structure and ground state.", "The gap in r²SCAN+rVV10 is typically 20 to 30% too narrow, by our tests."], "structure": {"cell": {"a": 5.125, "b": 3.616, "c": 9.001, "beta": 97.41}, "sites": [["Hf", "1a", 0, 0, 0], ["Zr", "1b", 0.4303, 0.5, 0.6905], ["S", "1a", 0.1865, 0, 0.516], ["S", "1a", 0.478, 0, 0.9007], ["S", "1a", 0.5898, 0, 0.5132], ["S", "1b", 0.2441, 0.5, 0.1722], ["S", "1b", 0.839, 0.5, 0.175], ["S", "1b", 0.9532, 0.5, 0.7931]], "relaxed_in": "r²SCAN+rVV10", "starting_structure": "a calculated one from the Materials Project"}, "ground_state": {"method": "r²SCAN+rVV10", "program": "dft", "energy_above_hull_meV_per_atom": 0, "magnetic_order": "none"}, "notes_on_the_results": {"notes": ["No barrier is given for S by vacancies in a neutral cell, since DFT moves the saddle's atoms so far from the learned potential's places that it may be another one. The search ran in the learned potential PET-MAD, in a supercell of 48 atoms that repeats every 9.8 Å, with the crystal's lattice held. The supercell is neutral, but its vacancy may pass charge to the crystal's bands, and a real one may be charged. As the potential relaxes it, without DFT, the vacancy is split, with one S between two empty sites, S4 and S5, that lie 2.08 Å apart (that S has 2 Hf at 2.44 Å and 12 S at 3.46 to 4.04 Å). It is 0.11 eV higher when split, with one S between two empty sites, S1 and S3, that lie 2.07 Å apart (that S has 2 Zr at 2.45 Å and 13 S at 3.53 to 4.11 Å); 2.35 eV higher at S2; and 2.56 eV higher at S6. A plain vacancy at S1 or S3 or S4 or S5 isn't stable. In r²SCAN+rVV10, with the potential's correction for the cell's size, the split form on S4/S5 is the lowest, and the split form on S1/S3 is 0.21 eV higher. Energies are counted from the vacancy's lowest form, and the potential's values, with the same correction for the cell's size, are in brackets. Those values, all of the potential's other figures below and the lengths of the hops come from structures that the potential relaxed and DFT didn't. The vacancy's hops calculated in r²SCAN+rVV10 are one from the split form on S4/S5 to the split form on S4/S5, in which 3 atoms move together, by 3.62, 1.00 and 1.00 Å, with its saddle at 2.08 eV (2.00); one from the split form on S4/S5 to the split form on S4/S5, in which 3 atoms move together, by 3.05, 1.08 and 1.00 Å, at 2.12 eV (2.07); one from the split form on S4/S5 to the split form on S1/S3, in which 4 atoms move, but not in step, by 3.80, 3.05, 1.08 and 1.06 Å, at 2.14 eV (2.09); one from the split form on S4/S5 to the split form on S1/S3, in which 3 atoms move together, by 3.63, 1.01 and 1.00 Å, at 2.23 eV (2.03); one from the split form on S1/S3 to the split form on S1/S3, in which 3 atoms move, but not in step, by 3.06, 1.06 and 1.01 Å, at 2.24 eV (2.04); one from the split form on S1/S3 to the split form on S1/S3, in which 3 atoms move together, by 3.62, 1.01 and 1.01 Å, at 2.29 eV (2.18). For the lowest vacancy and the form that is 0.21 eV higher, DFT's energy is that of a structure which the potential relaxed and DFT didn't. The potential's own energies, on structures that it relaxed and DFT didn't, give 2.00 eV. Taken as they stand, DFT's give a path along b at 2.08 eV, which includes −0.39 eV for the cell's size, from structures that the potential relaxed and DFT didn't. That figure fails a check, so it may be far off, and doesn't count as a value. For such a defect a potential can be much farther from DFT than for a simple ion in a salt. In the supercell the potential has 2.38 eV for the saddle that limits its own easiest path, and on the same structures, with no atom moved, a second potential, PET-OMat, has 2.25 eV."]}, "run_times": {"this_calculation": ["The learned potential PET-MAD, relaxations and nudged elastic bands for a vacancy's hops, then single points of the smaller cell in PET-OMat (47 atoms, at least 21 paths, minima and saddles relaxed again with 287 atoms): 3.4 h on 16 vCPUs (AMD EPYC).", "The learned potential PET-MAD, finite-difference Hessian to precondition DFT's steps, 8 runs (47 atoms): 22 to 51 s each on 4 vCPUs (AMD EPYC), summing to 4.7 min.", "r²SCAN+rVV10 single point, 32 runs (47 atoms, 1 k-point, spin-polarised): 23 to 55 s each on 4 vCPUs (AMD EPYC), summing to 17 min.", "Together these used 56 vCPU-hours."]}}